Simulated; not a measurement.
{"material": "amorphous SiO₂/largely crystalline HfO₂ with an oxide layer of 75% Ga and 25% Nd", "family": "dipole layers between amorphous silica and largely crystalline hafnia", "design": {"dopant": "Ga", "codopant": "Nd", "share": 25}, "added_cations_1e14_per_cm2": {"Ga": 5.44, "Nd": 1.81}, "method": "Learned potentials made this structure. NEP89 quenched the two films, and PET-MAD relaxed them, and then, with every mass set to 25 u, melted the middle of the stack at 5000 K, held it at 3200 K for 4.5 ps, cooled it to 1400 K in 9 ps and then to 100 K, and relaxed it. r²SCAN in our DFT code at 500 eV (PAW, Γ point, dipole correction) then relaxed it for up to 12 steps, towards 0.12 eV/Å. Atoms tagged 0 stayed where the potentials put them, and those tagged 2 moved as one body. The undoped stacks' and crystalline oxides' values were calculated beforehand in our DFT code, with the same PAW files. A threshold shift is the vacuum step of a blank, which is the same stack with a layer of HfO₂, less this stack's. The learned potential is poor for open 4f shells, so it melted La in place of Nd, and only the DFT relaxation tells the two apart. There Nd is trivalent, with its 4f electrons held in the core, so their levels are left out of the gap.", "check_against_measurements": "This method missed its check: for six elements, differences between mean shifts were 0.32 V off, where 0.25 was allowed and predicting no change gives 0.44. That supports a large change's direction, and not its size. The other quantities are unchecked. No measured shift was compared for Ga. No measured shift was compared for Nd.", "limits": "There is no silicon channel, gate metal or fixed charge, and the layer was put at the interface by hand. The potentials have no explicit long-range electrostatics. PET-MAD's energies favour large dipoles more than r²SCAN's do, so it probably exaggerates differences between layers. The slab's free faces can set its gap. The melt's height is fixed by an assumed volume for each oxide, which the added thickness mostly repeats.", "note": "This is one small glass. Its step scatters from glass to glass by 0.6 to 1.2 V, depending on the layer, so only the mean of many is a prediction. A state's shares are as our DFT code divides it among the atoms, and another division would give other shares.", "caution": "Some of these results are doubtful; see the notes after them.", "zero_of_the_shifts": "The blank only adds HfO₂ to HfO₂, which should shift nothing, yet its vacuum step lies 0.26 ± 0.05 V from that of the stack with no layer, for an unknown cause. So the zero of these shifts is unsure by about that much, and those from the blank were mostly more negative than the measured ones. This layer's mean shift is negative from the blank and positive from the stack with no layer, so the calculation doesn't show which way it moves a threshold.", "threshold_shift_of_all_cells_V": {"mean": -0.177, "standard_error": 0.075, "cells": 128, "mean_from_the_stack_with_no_layer": 0.088}, "r2SCAN": {"vacuum_step_hafnia_less_silica_eV": -3.29, "slab_gap_eV": 2.879, "highest_filled_state_shares": {"O": 0.95, "Si": 0.03, "Hf": 0.0, "Ga": 0.01, "Nd": 0.01}, "lowest_empty_state_shares": {"O": 0.4, "Si": 0.0, "Hf": 0.6, "Ga": 0.0, "Nd": 0.0}, "threshold_shift_V": 1.924, "largest_force_left_eV_per_angstrom": 0.046, "dopants": {"Ga": {"effective_coordination_number": 4.03, "oxygen_bond_angstrom": 1.87, "share_of_its_oxygens_on_Si": 0.38, "share_of_its_oxygens_on_Hf": 0.43}, "Nd": {"effective_coordination_number": 4.63, "oxygen_bond_angstrom": 2.349, "share_of_its_oxygens_on_Si": 0.5, "share_of_its_oxygens_on_Hf": 0.12}}, "Si_O_Si_bridges": 42, "oxygens_on_one_Si": 12, "O_O_bonds": 0}, "structure_from_the_learned_potentials": {"cell_angstrom": [10.5, 10.5, 29.0], "elements": "O O O O O Si Si O Si Si Si Si O O O O O O Si O O O Si O Si Si O Si Si O O O O O O Si O O O O Si O O O O Si Si Si O O O Si Si Si O O O O O O O Si O O O Si O O Si Si O O Hf O O O Hf Hf O O O O Hf O O Hf O O Hf O Hf O O O Hf O O O O O Hf Hf O O O O O O O Hf O O O O O O O Hf Hf Hf Hf O O O O O Hf O O Hf Hf O O Hf Hf O O Hf Hf O Hf Hf O O Ga O Ga O O Ga Ga Ga O O Ga O O O O O Nd O Nd O", "tags": "00011101110100101100001110110011101000110001010010101100001001111000111112211211212111211122221112222112222221121112112221112222221211211211122111111111111111111111", "positions_angstrom": [[0.65, 7.372, 8.706], [7.923, 1.244, 8.934], [8.606, 9.774, 5.921], [5.484, 0.982, 15.364], [3.449, 9.334, 9.768], [7.423, 7.347, 9.999], [7.054, 9.508, 6.364], [5.458, 5.127, 11.784], [7.995, 2.865, 9.282], [5.476, 3.674, 11.024], [3.577, 5.791, 7.296], [4.371, 2.058, 14.894], [9.646, 9.429, 8.229], [1.666, 3.479, 5.369], [8.843, 8.116, 10.179], [0.365, 2.667, 7.468], [1.376, 3.625, 10.054], [2.373, 5.744, 11.233], [6.63, 6.561, 7.099], [2.725, 1.775, 6.991], [2.504, 6.864, 6.697], [7.392, 6.573, 8.544], [2.336, 5.691, 15.079], [2.342, 0.404, 11.551], [6.634, 3.129, 13.661], [6.426, 0.661, 8.672], [5.6, 0.317, 10.007], [0.083, 3.45, 11.068], [10.016, 9.482, 6.661], [9.395, 3.806, 5.597], [9.213, 3.183, 10.247], [10.442, 4.892, 11.808], [1.792, 4.667, 16.21], [0.58, 0.2, 6.478], [7.283, 4.735, 13.618], [1.262, 1.297, 7.481], [8.175, 3.65, 7.91], [7.003, 2.709, 5.67], [6.556, 3.43, 9.842], [3.972, 3.638, 10.426], [0.353, 3.848, 6.321], [1.536, 0.612, 8.909], [5.041, 6.431, 7.388], [1.855, 5.066, 13.652], [3.737, 4.37, 6.551], [6.702, 5.873, 12.477], [5.783, 1.675, 5.98], [3.136, 2.977, 5.986], [6.04, 8.206, 10.204], [4.432, 2.27, 5.252], [10.161, 2.717, 15.898], [7.929, 3.869, 6.323], [2.671, 4.613, 10.106], [2.056, 10.174, 10.162], [6.676, 9.743, 7.937], [6.801, 7.912, 6.194], [5.627, 1.62, 7.614], [6.175, 0.134, 5.538], [4.694, 9.412, 12.113], [0.434, 5.36, 6.938], [0.163, 8.031, 6.244], [10.22, 8.508, 9.423], [0.743, 9.224, 10.427], [7.759, 2.236, 14.298], [6.388, 7.147, 13.397], [0.928, 6.899, 7.15], [2.892, 5.455, 8.728], [7.207, 5.324, 6.212], [4.923, 9.402, 10.528], [1.164, 5.822, 12.341], [0.543, 7.251, 12.68], [0.245, 2.327, 12.179], [5.333, 7.404, 15.026], [1.54, 0.14, 21.735], [10.284, 8.245, 23.745], [6.759, 6.583, 20.024], [6.631, 7.77, 18.131], [3.287, 1.556, 22.218], [1.697, 9.816, 14.076], [1.636, 1.023, 17.898], [6.788, 0.186, 23.689], [3.942, 6.034, 15.19], [10.285, 6.805, 22.221], [3.296, 9.203, 17.067], [8.154, 1.304, 17.598], [8.617, 5.529, 19.546], [5.035, 7.919, 21.931], [9.967, 9.592, 19.169], [1.303, 0.176, 19.588], [10.116, 4.606, 18.486], [5.036, 9.393, 23.32], [8.547, 5.391, 21.735], [3.286, 0.187, 23.691], [8.533, 7.917, 21.933], [3.182, 2.227, 18.068], [5.031, 0.993, 17.913], [7.254, 3.751, 16.578], [6.782, 8.245, 23.747], [5.036, 2.671, 21.928], [6.788, 5.436, 23.69], [5.036, 4.142, 23.318], [1.411, 5.224, 19.582], [1.802, 8.747, 19.302], [10.289, 5.436, 23.695], [3.286, 5.438, 23.693], [3.287, 8.247, 23.745], [8.547, 0.139, 21.735], [1.538, 5.39, 21.736], [10.288, 0.185, 23.693], [0.046, 7.936, 18.221], [1.59, 6.54, 18.068], [8.537, 2.668, 21.933], [3.306, 6.235, 20.054], [4.108, 9.038, 14.728], [4.805, 8.672, 19.262], [1.536, 7.918, 21.934], [8.596, 7.105, 18.223], [3.274, 7.685, 18.44], [3.285, 6.807, 22.22], [6.784, 6.806, 22.221], [1.537, 9.392, 23.32], [9.533, 5.673, 15.678], [7.131, 4.146, 19.348], [4.81, 3.541, 18.561], [5.041, 0.144, 21.734], [10.288, 2.995, 23.742], [8.537, 9.391, 23.32], [6.785, 2.997, 23.744], [1.539, 2.668, 21.931], [1.539, 4.141, 23.32], [8.551, 0.455, 19.434], [3.289, 2.996, 23.744], [7.121, 9.511, 19.149], [5.19, 5.199, 19.603], [6.786, 1.558, 22.219], [10.322, 6.582, 20.144], [10.241, 1.434, 20.124], [8.54, 4.142, 23.319], [5.243, 0.024, 19.67], [6.768, 1.461, 20.02], [6.607, 2.678, 18.013], [10.288, 1.555, 22.218], [5.038, 5.392, 21.734], [2.239, 3.573, 19.17], [4.791, 10.133, 16.304], [3.342, 2.384, 16.098], [3.31, 10.208, 12.987], [0.451, 8.799, 16.561], [1.678, 7.17, 15.169], [7.807, 5.181, 15.606], [8.75, 1.521, 15.694], [0.015, 4.371, 16.558], [5.253, 3.362, 14.5], [9.581, 0.146, 14.818], [2.261, 8.868, 15.551], [6.02, 8.822, 16.542], [3.333, 1.01, 19.983], [4.977, 6.447, 18.059], [7.622, 6.284, 11.235], [3.453, 1.438, 13.724], [0.961, 1.673, 14.109], [6.827, 6.602, 16.168], [10.1, 8.391, 14.309], [6.092, 2.692, 12.189]]}, "structure_after_r2SCAN": {"cell_angstrom": [10.5, 10.5, 29.0], "elements": "O O O O O Si Si O Si Si Si Si O O O O O O Si O O O Si O Si Si O Si Si O O O O O O Si O O O O Si O O O O Si Si Si O O O Si Si Si O O O O O O O Si O O O Si O O Si Si O O Hf O O O Hf Hf O O O O Hf O O Hf O O Hf O Hf O O O Hf O O O O O Hf Hf O O O O O O O Hf O O O O O O O Hf Hf Hf Hf O O O O O Hf O O Hf Hf O O Hf Hf O O Hf Hf O Hf Hf O O Ga O Ga O O Ga Ga Ga O O Ga O O O O O Nd O Nd O", "tags": "00011101110100101100001110110011101000110001010010101100001001111000111112211211212111211122221112222112222221121112112221112222221211211211122111111111111111111111", "positions_angstrom": [[0.65, 7.372, 8.706], [7.923, 1.244, 8.934], [8.606, 9.774, 5.921], [5.442, 1.105, 15.353], [3.443, 9.337, 9.79], [7.417, 7.364, 9.98], [7.054, 9.508, 6.364], [5.406, 5.126, 11.712], [7.982, 2.864, 9.272], [5.437, 3.661, 10.968], [3.577, 5.791, 7.296], [4.311, 2.155, 14.862], [9.646, 9.429, 8.229], [1.666, 3.479, 5.369], [8.841, 8.116, 10.17], [0.365, 2.667, 7.468], [1.333, 3.641, 10.037], [2.378, 5.724, 11.229], [6.63, 6.561, 7.099], [2.725, 1.775, 6.991], [2.504, 6.864, 6.697], [7.392, 6.573, 8.544], [2.3, 5.774, 15.063], [2.31, 0.429, 11.542], [6.572, 3.188, 13.616], [6.426, 0.661, 8.672], [5.599, 0.33, 10.012], [0.052, 3.47, 11.058], [10.016, 9.482, 6.661], [9.395, 3.806, 5.597], [9.168, 3.208, 10.27], [10.429, 4.908, 11.816], [1.753, 4.779, 16.217], [0.58, 0.2, 6.478], [7.218, 4.792, 13.575], [1.262, 1.297, 7.481], [8.175, 3.65, 7.91], [7.003, 2.709, 5.67], [6.529, 3.419, 9.81], [3.928, 3.599, 10.401], [0.353, 3.848, 6.321], [1.536, 0.612, 8.909], [5.041, 6.431, 7.388], [1.84, 5.124, 13.652], [3.737, 4.37, 6.551], [6.617, 5.901, 12.412], [5.783, 1.675, 5.98], [3.136, 2.977, 5.986], [6.036, 8.217, 10.216], [4.432, 2.27, 5.252], [10.161, 2.796, 15.806], [7.929, 3.869, 6.323], [2.646, 4.6, 10.085], [2.046, 10.178, 10.153], [6.676, 9.743, 7.937], [6.801, 7.912, 6.194], [5.627, 1.62, 7.614], [6.175, 0.134, 5.538], [4.7, 9.456, 12.12], [0.434, 5.36, 6.938], [0.163, 8.031, 6.244], [10.221, 8.507, 9.416], [0.736, 9.233, 10.424], [7.689, 2.316, 14.296], [6.244, 7.16, 13.331], [0.928, 6.899, 7.15], [2.892, 5.455, 8.728], [7.207, 5.324, 6.212], [4.924, 9.418, 10.526], [1.158, 5.844, 12.311], [0.566, 7.288, 12.613], [0.226, 2.342, 12.162], [5.287, 7.479, 14.988], [1.524, 0.183, 21.696], [10.268, 8.289, 23.706], [6.745, 6.656, 19.992], [6.612, 7.864, 18.08], [3.271, 1.6, 22.179], [1.656, 9.872, 14.057], [1.647, 1.074, 17.854], [6.773, 0.23, 23.65], [3.902, 6.125, 15.214], [10.269, 6.848, 22.182], [3.277, 9.281, 17.049], [8.135, 1.42, 17.551], [8.598, 5.616, 19.484], [5.02, 7.963, 21.892], [9.949, 9.701, 19.085], [1.282, 0.257, 19.544], [10.086, 4.708, 18.416], [5.021, 9.436, 23.281], [8.532, 5.435, 21.696], [3.27, 0.231, 23.652], [8.517, 7.961, 21.894], [3.154, 2.326, 18.034], [4.986, 1.075, 17.88], [7.191, 3.875, 16.522], [6.767, 8.289, 23.708], [5.02, 2.714, 21.889], [6.772, 5.479, 23.651], [5.021, 4.186, 23.279], [1.389, 5.315, 19.517], [1.774, 8.829, 19.28], [10.273, 5.48, 23.656], [3.271, 5.481, 23.654], [3.271, 8.291, 23.706], [8.532, 0.183, 21.696], [1.523, 5.433, 21.697], [10.273, 0.229, 23.654], [0.03, 8.023, 18.172], [1.59, 6.644, 18.028], [8.521, 2.712, 21.894], [3.292, 6.311, 20.025], [4.075, 9.131, 14.709], [4.79, 8.757, 19.254], [1.52, 7.961, 21.895], [8.576, 7.205, 18.191], [3.263, 7.782, 18.417], [3.269, 6.851, 22.181], [6.768, 6.85, 22.182], [1.521, 9.436, 23.281], [9.479, 5.765, 15.61], [7.117, 4.233, 19.279], [4.783, 3.627, 18.538], [5.025, 0.187, 21.696], [10.273, 3.039, 23.703], [8.521, 9.435, 23.281], [6.769, 3.04, 23.705], [1.524, 2.712, 21.892], [1.523, 4.185, 23.281], [8.53, 0.55, 19.362], [3.273, 3.039, 23.705], [7.102, 9.613, 19.088], [5.173, 5.288, 19.556], [6.77, 1.602, 22.18], [10.3, 6.642, 20.111], [10.22, 1.51, 20.095], [8.524, 4.185, 23.28], [5.231, 0.116, 19.623], [6.752, 1.539, 19.994], [6.576, 2.784, 17.937], [10.272, 1.598, 22.179], [5.022, 5.436, 21.695], [2.189, 3.648, 19.142], [4.762, 10.221, 16.245], [3.312, 2.521, 16.079], [3.294, 10.257, 12.942], [0.422, 8.868, 16.521], [1.645, 7.258, 15.126], [7.753, 5.275, 15.497], [8.745, 1.606, 15.62], [-0.03, 4.462, 16.465], [5.178, 3.449, 14.429], [9.591, 0.246, 14.758], [2.254, 8.937, 15.528], [5.998, 8.924, 16.513], [3.314, 1.107, 19.971], [4.959, 6.535, 18.024], [7.594, 6.298, 11.223], [3.371, 1.476, 13.745], [0.93, 1.684, 14.063], [6.794, 6.698, 16.117], [10.186, 8.48, 14.238], [6.051, 2.704, 12.162]]}, "notes_on_the_results": {"known_limit": "Where our DFT code holds a lanthanide's 4f shell in the core, it uses pslibrary's PAW files with an added f projector. That projector was set by agreement with VASP, so a repeat in VASP isn't wholly independent. "}, "run_times": ["melt and quench of 2 cells with the learned potential PET-MAD, 64 runs (164 atoms): 2,640 to 5,559 s each on 4 vCPUs (AMD EPYC, Intel Xeon).", "r²SCAN relaxation in our DFT code, 128 runs (164 atoms): 117 to 1,167 s each on 16 vCPUs (AMD EPYC, Intel Xeon).", "HSE06 single point in our DFT code, 4 runs (164 atoms): 481 to 775 s each on 16 vCPUs (AMD EPYC, Intel Xeon)."]}